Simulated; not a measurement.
{"formula": "IrAuZn2", "space_group": "Cmmm", "property": "relaxed structure and formation energy", "method": {"name": "r²SCAN", "program": "dft", "known_error": "On alloys and other crystals with few anions or none in our tests, it missed measured formation enthalpies by 0.05 eV per atom and volumes by 1.5% on average. Its competing phases and elements may have used any of our builds. Put on one zero, their energies agreed within 0.13 meV per atom in nine of ten, but about one magnetic run in fifty ended in another state."}, "notes": ["A learned potential took the relaxation's first steps, and DFT finished it. No distortion of lower symmetry was looked for, except any that an order of spins or orbitals brings, so the crystal may be unstable against one.", "The values with spin–orbit coupling rest on a further run, with no atom moved. All the others leave it out.", "The hull is built from a list of measured and predicted phases of these elements, in the same method. Most of those were relaxed by a learned potential and then loosely by DFT, which in a few left the potential's cell as it was.", "In our tests the cohesive energies of 22 transition metals missed by 0.4 eV per atom on average, and a compound carries its elements' errors in proportion.", "The states at the Fermi level are averaged over about 0.1 eV.", "The formation energy is relative to fcc Ir, fcc Au and hcp Zn."], "structure": {"cell": {"a": 5.714, "b": 6.715, "c": 3.012}, "sites": [["Ir", "2a", 0, 0, 0], ["Au", "2b", 0.5, 0, 0], ["Zn", "4f", 0.25, 0.25, 0.5]], "relaxed_in": "r²SCAN", "before_relaxation": {"source": "a calculated one from the Alexandria database", "space_group": "Cmmm", "cell": {"a": 5.747, "b": 6.903, "c": 3.022}, "sites": [["Ir", "2a", 0, 0, 0], ["Au", "2b", 0.5, 0, 0], ["Zn", "4f", 0.25, 0.25, 0.5]]}}, "values": {"formation_energy_eV_per_atom": -0.243, "energy_above_hull_meV_per_atom": 3, "cohesive_energy_eV_per_atom": 3.62, "band_gap_eV": 0.0, "states_at_fermi_level_per_eV_per_atom": 0.21, "unenhanced_sommerfeld_coefficient_mJ_per_K2_per_mol_of_atoms": 0.5, "density_g_per_cm3": 14.94, "volume_Å3_per_atom": 14.44, "magnetic_order": "none", "formation_energy_with_spin_orbit_eV_per_atom": -0.239, "band_gap_with_spin_orbit_eV": 0.0, "states_at_fermi_level_with_spin_orbit_per_eV_per_atom": 0.23, "dimensions_of_bonding": 3, "is_polar": false, "nearest_neighbours_Å": {"Au–Zn": 2.67, "Ir–Zn": 2.67}, "neighbours": {"Ir": "8 Zn at 2.67 Å, 2 Au at 2.86 Å and 2 Ir at 3.01 Å", "Au": "8 Zn at 2.67 Å, 2 Ir at 2.86 Å and 2 Au at 3.01 Å", "Zn": "4 Ir at 2.67 Å, 4 Au at 2.67 Å and 4 Zn (2 at 2.86 and 2 at 3.01 Å)"}, "lowest_mixture_of_other_formulas": [{"formula": "Ir2AuZn4", "space_group": "Cmmm", "share_of_atoms": 0.795, "formation_energy_eV_per_atom": -0.275, "structure_is_by_analogy": true}, {"formula": "Au3Zn", "space_group": "Cmce", "share_of_atoms": 0.182, "formation_energy_eV_per_atom": -0.149, "structure_is_from": "the Materials Project"}, {"formula": "Ir", "share_of_atoms": 0.023}], "energy_above_that_mixture_meV_per_atom": 3}, "notes_on_the_results": {"notes": ["Another structure of this formula, one from Alexandria in space group P4/mmm, lies 4 meV per atom above the crystal, which counts as a tie, and has nearly the same volume.", "No lower state came from starting with parallel spins."]}, "run_times": {"relaxation_and_ground_state": ["The learned potential PET-MAD, first guess at the structure, which DFT may not use (4 atoms): 9 s on 4 vCPUs (AMD EPYC).", "r²SCAN single point, 4 runs (4 atoms): from 6 s (168 k-points, spin-polarised) to 10 s (576 k-points, spin-polarised, light settings) on 4 vCPUs (AMD EPYC), summing to 30 s.", "r²SCAN relaxation (4 atoms, 686 k-points, 6 steps): 12 s on 4 vCPUs (AMD EPYC).", "r²SCAN relaxation (4 atoms, 3,718 k-points, 6 steps): 19 s on 16 vCPUs (AMD EPYC).", "r²SCAN single point with band energies (4 atoms, 792 k-points, bands at 553 k-points): 13 s on 4 vCPUs (AMD EPYC).", "r²SCAN single point with density of states (4 atoms, 2,662 k-points): 21 s on 4 vCPUs (AMD EPYC).", "r²SCAN+SOC single point with density of states (4 atoms, 2,662 k-points): 32 s on 16 vCPUs (AMD EPYC).", "Together these used 19 vCPU-minutes."]}}